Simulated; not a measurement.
{"formula": "Ag3HfF7", "space_group": "Cm", "property": "point defect", "of": {"defect": "interstitial Ag"}, "method": {"name": "HSE06 supercell at one k-point, with the atoms held where r²SCAN left them after a search in PBEsol, and corrected for its size", "program": "VASP 6.6.1, with our DFT code for the band gap and the permittivities, and pydefect 0.10.1 for the correction"}, "notes": ["Charges from +3 to −1 were calculated, in a supercell of 55 atoms whose images lie 9.6 Å apart. There, at one mean-value k-point, away from Γ, VASP relaxed ten defect structures with PBEsol, and then, with r²SCAN, the best at each charge that the defect held. A relaxation stops, often at its first step in the second functional, once it is predicted to gain under 4 meV more in the first or 8 meV in the second, and that gain is counted. One that runs out of steps may have up to 50 meV left. The size correction (after Kumagai and Oba) uses a static permittivity of 7 to 35 by axis.", "Only its likeliest places were calculated, so a lower one may have been missed. Only the nearest neighbours are listed, so longer bonds may be left out.", "The remaining notes are on the crystal's structure and ground state.", "r²SCAN puts Cu's and Ag's filled d levels too high, so such a compound's gap is typically 1 to 2 eV too narrow, and can close."], "caution": "Some of these results are doubtful; see the notes after them.", "values": {"host_band_gap_eV": 3.49, "stable_charges": null, "transition_levels": [{"charges": "+1/-1", "above_valence_band_eV": null, "below_conduction_band_eV": null}]}, "structure": {"cell": {"a": 7.723, "b": 7.587, "c": 6.26, "beta": 119.99}, "sites": [["Ag", "2a", 0, 0, 0], ["Ag", "4b", 0.0086, 0.2142, 0.6043], ["Hf", "2a", 0.5547, 0, 0.1056], ["F", "2a", 0.3402, 0, 0.2049], ["F", "2a", 0.6288, 0, 0.8291], ["F", "2a", 0.8664, 0, 0.2779], ["F", "4b", 0.1432, 0.2883, 0.3343], ["F", "4b", 0.364, 0.1878, 0.8619]], "relaxed_in": "r²SCAN", "starting_structure": "a calculated one from the Alexandria database"}, "ground_state": {"method": "r²SCAN", "program": "our DFT code", "energy_above_hull_meV_per_atom": 14, "magnetic_order": "none"}, "notes_on_the_results": {"notes": ["VASP then ran HSE06 on two of the defect's structures and on the perfect cell, with the atoms held. Those are the states that were stable in r²SCAN or might become so, with any other spin that lay lowest in PBEsol but that neither of the two could hold, and the hybrid hasn't tested any other charge. The valence-band top is the perfect cell's highest level, moved by r²SCAN's step from its k-point to the true top, and the gap of 3.5 eV is HSE06's by our DFT code. These values leave out spin–orbit coupling, which narrows the ground state's gap by 0.09 eV.", "As the Fermi level rises through the gap, the defect's charge seems to go from +1 to −1. (+1/−1) isn't settled: at a charge of 0, the search for a trapped electron found only one that has at most a quarter of its orbital on any one atom, and whose depth this method can't give. Such a carrier can still be a small polaron that one atom shares with its neighbours. By r²SCAN or r²SCAN+rVV10, with the self-interaction taken out, most that we examined had over two thirds of their orbital on seven atoms. Whatever that state's energy, the charges +1 and −1 cross 3.09 eV above the valence-band top and 0.40 eV below the conduction-band bottom, so the donor level is at least that deep. The charge of −1 may not be stable at all, since the state at a charge of 0 may lie lower.", "Counting from the valence-band top, the study from r²SCAN's energies, in the same gap, has (+1/−1) unsettled at 2.90 eV. Not all of that study's levels are settled.", "At a charge of +1, it has 7 F at 2.29 to 2.69 Å. At a charge of −1, it has 5 F at 2.32 to 2.67 Å and 2 Ag at 2.69 Å.", "At a charge of −1 at least one starting structure didn't settle, or rearranged the whole cell, and is left out. Where Ag has a partly filled d or f shell, its levels are less sure, since its structures and spins come from semilocal functionals, and a hybrid too can misplace such a shell.", "HSE06 often makes so wide a gap too narrow, by a few tenths of an eV or, in the widest, by over 2 eV, so levels may lie further from one edge or both than is given, and one just inside the true gap may be missed."], "on_the_method": {"known_error": "This sort of defect wasn't checked systematically, but donors' levels deeper than 0.1 eV were 0.3 eV from measured ones on average, and anion vacancies' 0.5 eV."}}, "run_times": {"this_property": ["Our DFT code, r²SCAN single point (11 atoms, 60 k-points): 12 s on 4 vCPUs (AMD EPYC).", "Our DFT code, HSE06 single point with band energies (11 atoms, 60 k-points, bands at 3 k-points): 76 s on 16 vCPUs (AMD EPYC).", "Our DFT code, r²SCAN single point with band energies (11 atoms, 128 k-points, bands at 4 k-points): 19 s on 4 vCPUs (AMD EPYC).", "Our DFT code, r²SCAN DFPT Γ-point phonons, permittivity and Born charges with their ground state (11 atoms, 100 k-points, further k-points of its own for the field's response): 63 s on 16 vCPUs (AMD EPYC).", "pydefect, finite-size charge corrections, 18 runs: 1 to 3 s each on 4 vCPUs, summing to 40 s.", "Its runs, timed or not, include those on the perfect crystal, and the semilocal search for the defect's structures."]}}